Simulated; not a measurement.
{"formula": "CeVBr6", "space_group": "C2/m", "property": "relaxed structure and formation energy", "method": {"name": "r²SCAN+U+rVV10 (U = 1 eV on V)", "program": "dft", "known_error": "On oxides and halides with a U in our tests, it missed measured formation enthalpies by 0.03 eV per atom and volumes by 2% on average."}, "notes": ["A learned potential took the relaxation's first steps, and DFT finished it. No distortion of lower symmetry was looked for, except any that an order of spins or orbitals brings, so the crystal may be unstable against one.", "The hull is built from a list of measured and predicted phases of these elements, in the same method. Most of those were relaxed by a learned potential and then loosely by DFT, which in a few left the potential's cell as it was.", "The energies of the metals with a U, and of O₂, F₂ and Cl₂, each have a shift that is fitted to measured formation enthalpies.", "A label such as Br1 counts that element's sites, in the structure's order.", "The formation energy is relative to fcc Ce, V's fitted energy and solid Br₂.", "Our list of phases has no other structure of this formula, so none was compared.", "r²SCAN leaves the 4f electron of trivalent Ce at the Fermi level, which can make an insulator a metal. A partly filled 4f shell has several states in r²SCAN, and a calculation can end in one that is up to 0.1 eV per atom above the lowest.", "Beside the open 4f shell of trivalent Ce, Eu or Yb, the gap in r²SCAN+U+rVV10 usually opens at the 4f levels, and was 4 to 8 times too narrow in our tests on five oxides.", "r²SCAN+U+rVV10 can choose the wrong magnetic order, or give one to a crystal that really has none.", "The moment on Ce is the spin alone, without the orbital moment, which opposes the spin and is usually larger."], "caution": "Some of these results are doubtful; see the notes after them.", "structure": {"cell": {"a": 6.672, "b": 11.628, "c": 6.658, "beta": 108.36}, "sites": [["Ce", "2a", 0, 0, 0], ["V", "2d", 0, 0.5, 0.5], ["Br", "4i", 0.2537, 0, 0.7397], ["Br", "8j", 0.2284, 0.3382, 0.7344]], "relaxed_in": "r²SCAN+U+rVV10 (U = 1 eV on V)", "before_relaxation": {"source": "a calculated one from the Alexandria database", "space_group": "C2/m", "cell": {"a": 6.708, "b": 12.989, "c": 6.693, "beta": 107.59}, "sites": [["Ce", "2a", 0, 0, 0], ["V", "2d", 0, 0.5, 0.5], ["Br", "4i", 0.2608, 0, 0.7371], ["Br", "8j", 0.225, 0.3559, 0.7273]]}}, "values": {"formation_energy_eV_per_atom": -1.517, "energy_above_hull_meV_per_atom": 99, "band_gap_eV": 0.28, "gap_is_direct": true, "least_direct_gap_eV": 0.28, "density_g_per_cm3": 4.54, "volume_Å3_per_atom": 30.64, "magnetic_order": "ferromagnetic", "kind_of_order_is_decided_in_this_method": false, "net_moment_μB_per_formula_unit": 3.0, "dimensions_of_bonding": 2, "is_polar": false, "nearest_neighbours_Å": {"V–Br": 2.61, "Ce–Br": 2.78}, "neighbours": {"Ce": "6 Br (2 at 2.78 and 4 at 2.82 Å) [CeBr₆ octahedron, angles 84 to 96°]", "V": "6 Br (4 at 2.61 and 2 at 2.63 Å) [VBr₆ octahedron]", "Br1": "1 V at 2.63 Å and 1 Ce at 2.78 Å", "Br2": "1 V at 2.61 Å and 1 Ce at 2.82 Å"}, "shortest_distances_of_other_pairs_Å": {"Ce–V": 3.9}, "lowest_mixture_of_other_formulas": [{"formula": "CeBr3", "space_group": "P6_3/m", "share_of_atoms": 0.5, "formation_energy_eV_per_atom": -2.185, "structure_is_from": "the Materials Project"}, {"formula": "VBr3", "space_group": "P-1", "share_of_atoms": 0.5, "formation_energy_eV_per_atom": -1.048, "structure_is_by_analogy": true}], "energy_above_that_mixture_meV_per_atom": 99}, "notes_on_the_results": {"notes": ["Through its 6 Br, Ce shares edges with 2 V, and corners with 2 V. Through its 6 Br, V shares edges with 2 Ce, and corners with 2 Ce.", "The strongest bonds, judged by their lengths, form layers, and the shortest contact between those is Br–Br at 3.82 Å.", "The magnetic order is undecided, since the lowest states are too close to rank with confidence.", "The gap depends on the order: in r²SCAN+U+rVV10 and on the same k-points, another state, with opposed spins and no net moment, has a gap that is 0.05 eV wider.", "Occupations of the d shells' natural orbitals, out of 1 for each spin, with U = 1 eV on V: V, majority 0.97 × 2, 0.80, 0.23, 0.18 and minority 0.17, 0.14, 0.04 × 3.", "The electrons with a U may settle in several states, and this is the lowest that a search found in this cell.", "The band gap is direct, at the zone-boundary point k = (0, 1, 0). Both edges of the gap belong to the majority spin. Here k is in the reciprocal axes of the conventional cell."]}, "run_times": {"relaxation_and_ground_state": ["The learned potential PET-OMat, first guess at the structure, which DFT may not use (8 atoms): 8 s on 4 vCPUs (AMD EPYC).", "r²SCAN+U+rVV10 single point, 11 runs (8 atoms): from 33 s (3×3×3 k-mesh, spin-polarised, light settings) to 2.7 min (80 k-points, spin-polarised, light settings) on 4 vCPUs (Intel Xeon), summing to 17 min.", "r²SCAN+U+rVV10 single point, 13 runs (spin-polarised): from 33 s (16 atoms, 32 k-points, light settings) to 16 min (16 atoms, 48 k-points, light settings) on 16 vCPUs, summing to 36 min.", "r²SCAN+U+rVV10 search for the lowest filling of the orbitals, 2 runs (8 atoms, 12 k-points, spin-polarised, light settings): 30 s to 5.6 min each on 4 vCPUs (Intel Xeon).", "r²SCAN+U+rVV10 relaxation, 6 runs (spin-polarised): from 72 s (8 atoms, 80 k-points, 2 steps) to 12 min (32 atoms, 48 k-points, 2 steps) on 16 vCPUs (Intel Xeon), summing to 22 min.", "r²SCAN+U+rVV10 single point with band energies, 2 runs (8 atoms, 192 k-points, spin-polarised): 66 s (bands at 14 k-points) and 2.4 min (bands at 150 k-points) on 16 vCPUs (Intel Xeon).", "Together these used 18 vCPU-hours."]}}